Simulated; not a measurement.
{"step": "Ru(C6H6)(chd)* → Ru(cyclo[CH2CHCHCHCHCH])(C6H6)* + H*", "covered_by": "H*, 16 in the cell, or 10.1 a nm²", "abbreviations": {"chd": "1,3-cyclohexadiene, C6H8", "C6H6": "benzene, C6H6"}, "face": "Ru(0001)", "about": "Part of a network of reactions for the thermal atomic layer deposition of Ru on itself. The slab was cut from the crystal at rev-vdW-DF2's lattice (a = 2.711, c = 4.276 Å), and is 6.4 Å thick, with its lowest 50% of atoms held. In rev-vdW-DF2's tests of this slab with Cl, CO and an adatom, a finer k-mesh than the energies' moved an energy of adsorption by up to 0.01 eV (0.5%), a wider cell (where the site was the same) by 0.01 eV (0.6%), and more held layers by 0.07 eV (3.3%), where the percentages are of those energies' mean size.", "method": "Plane-wave PAW DFT in our DFT code. rev-vdW-DF2 made the structures and vibrations, from starts that learned potentials proposed, and r²SCAN+rVV10, optB88-vdW and RPBE are single points on those structures. optB88-vdW is close kin to rev-vdW-DF2, so their agreement shows little. RPBE has no dispersion, so it binds large fragments too weakly, to the slab and to each other. A star marks what is adsorbed. Energies are electronic, with no zero-point energy unless they say so. PET-MAD ran with D3 dispersion. The slab is Ru100, with its lowest 50 atoms held, in a cell of 1.59 nm² by 27.5 Å, with a dipole correction. Its k-mesh is 2×2 shifted for structures and 3×3 shifted for energies, which are extrapolated from a Gaussian smearing of 0.2 eV. Each energy had a search for lower electronic states. rev-vdW-DF2's also tested for a magnet, and the other methods have spin only where it found one. In a bond or a structure the slab's atoms are marked (s) and the layer's (l), and z is from the slab's highest atom under the layer alone. Atoms count as bonded within 1.22 times the sum of their covalent radii plus 0.1 Å, and hollows of different stacking aren't told apart. Wavenumbers are with the slab held still, so by the reduced mass the stretch of a bond to one of its atoms is too low, by up to about half where that atom is much the lighter. The layer is held still too, so the stretch of a heavy atom's bond to one of its light atoms can be several times too low. The layer's copies are spectators, and whatever the equation names is added to them. Every structure has that same count, which stay whole on the slab but are arranged anew, and its energy is taken against the layer alone, as its own search arranged it, which needn't be the lowest way. What is added can squeeze the spectators into the rest of a small cell, which can cost more than on a wide face at this coverage. Only a metal atom that is added, bare or in a complex, may bond to spectators, and not if one of its ligands is their like. Any other bond to one counts as another species, and so as another step. Whether such a layer would form, or last at a process's temperature, isn't tested here. Each reactant and product is at its lowest found, in a cell of its own with the whole layer. But Ru(C6H6)(chd)* was sought by landing the free molecule, so a lower form may lie behind a barrier. A path may pass through such a form, and the values still count from the given one.", "the_layer_alone_in_rev-vdW-DF2": {"copies_by_their_bonds": {"H to 3 Ru": 16}}, "search": "The learned potential PET-MAD began 18 scans and 40 guesses with the bonds half made, tried tops in 64 further arrangements of the spectators, and refined the lowest. DFT tried 3 of its lowest paths, and a lower one may exist. Moves between sites, of the spectators too, are taken to be faster than the step.", "known_errors": ["Against 15 barriers of small molecules on Ru, Rh, Ir and NiAl, derived from measurements (three are those of functionals that match molecular beams, one of them RPBE), the mean absolute error was 0.41 eV (46% of the mean size) in rev-vdW-DF2, 0.50 (55%) in r²SCAN+rVV10, 0.35 (39%) in optB88-vdW and 0.16 (18%) in RPBE. On average rev-vdW-DF2 put the 7 from the gas 0.56 eV (77%) too low, the 5 splittings on the surface 0.29 eV (31%) too low and the 3 recombinations 0.28 eV (22%) too high. In rev-vdW-DF2, 29 differences between them of over 0.2 eV (0.87 on average) were 58% off, and 86% had the right sign. So rev-vdW-DF2 missed our pass mark (0.2 eV and 25%, with differences under 50% off and 85% right in sign). RPBE met it. Trends between faces are barely tested. No measured case had a halogen, a precursor or a large ligand, or was on Mo or a silicide.", "In all 26 whole reactions that were checked against tabulated enthalpies (of metal halides, carbonyls and RuO₄), all four methods put the way from the gaseous precursor to the film too far uphill, by a mean 1.6 to 1.9 eV a molecule (47% to 57% of the mean size). Their spread doesn't show this error, and how it's shared among the steps is unknown.", "That check is of clean faces. Among spectators only two values were checked, water's binding among O on Ru and CO's barrier to burning among O on Rh (with 0.44 of a layer, against the measured 0.5), and the mean absolute error was 0.18 eV (20% of the mean size) in rev-vdW-DF2, 0.33 (37%) in r²SCAN+rVV10, 0.18 (21%) in optB88-vdW and 0.27 (30%) in RPBE. These are too few for a pass.", "A lower arrangement may exist. A fragment that is no step's reactant has seldom had such a start.", "Of 161 random states and tops on covered faces, a search twice as long from another seed found one lower by over 0.1 eV for 29 (18%), by 1.12 eV at most, and only a higher one for 25. It found one for 1 of the 2 that had none.", "In 14 random cases with no spin in the narrower cells, VASP's r²SCAN+rVV10 gave the saddles' heights over their two ends within 0.008 eV of this program's on average (1.0% of their mean size), and 0.04 eV at worst."], "outcome": "The top is a saddle that was converged on DFT's forces, with a negative curvature along its mode. DFT relaxations from its two sides gave the structures before and after it. Those could stop at 0.05 eV/Å, so either may be a shelf and no true minimum.", "top_above_the_reactants_eV": {"covered": {"rev-vdW-DF2": 1.17, "r²SCAN+rVV10": 1.29, "optB88-vdW": 1.04, "RPBE": 0.8, "range": "0.49 eV, 46% of their mean size (0.25 eV without RPBE)"}, "clean": {"r²SCAN+rVV10": 1.35, "optB88-vdW": 1.15, "RPBE": 0.96}}, "top_above_the_free_molecule_eV": {"covered": {"rev-vdW-DF2": -0.27, "r²SCAN+rVV10": -0.54, "optB88-vdW": -0.31, "RPBE": 1.37, "range": "1.91 eV, 307% of their mean size (0.27 eV without RPBE)", "signs": "differ, but only by RPBE's"}, "clean": {"r²SCAN+rVV10": -0.8, "RPBE": 1.16}}, "rise_of_the_top_from_the_clean_face_eV": {"r²SCAN+rVV10": 0.26, "optB88-vdW": 0.2, "RPBE": 0.21, "signs": "agree"}, "rates": {"about": "By transition-state theory, at kT/h over the highest in free energy of the top and the two sides, with no tunnelling, diffusion or count of equivalent paths. Where two fragments meet, a constant is per site, and is to be multiplied by both coverages. The adsorbate's atoms vibrate harmonically on a rigid slab, with imaginary modes and those under 50 cm⁻¹ raised to that, which understates the entropy of what is loosely bound. They leave out the layer's own vibrations and the entropy of its arrangements. The products apart have no energy here, so no rise to them is counted.", "°C": [200, 300, 400], "forward": {"rev-vdW-DF2_zero_point_change_to_the_top_eV": -0.14, "rev-vdW-DF2_prefactor_over_the_top_at_300_°C_per_s": "3.2e+12", "log10_rate_constant_per_s": {"rev-vdW-DF2": [1.5, 3.4, 4.8], "r²SCAN+rVV10": [0.2, 2.4, 3.9], "optB88-vdW": [2.9, 4.6, 5.8], "RPBE": [5.5, 6.7, 7.6], "range": [5.3, 4.3, 3.7], "range_without_RPBE": [2.7, 2.2, 1.9]}}, "from_the_gas": {"about": "Of an ideal gas that is trapped at every collision, and then either leaves or takes this step, on 15 sites a nm². It assumes a free way to where the path begins, which may be a ready hole in the layer, so the real chance may be orders of magnitude lower.", "collisions_per_site_and_s_at_10_Pa": [5000.0, 4600.0, 4200.0], "log10_chance_per_collision_if_the_way_in_is_free": {"rev-vdW-DF2": [-0.9, -1.6, -2.0], "r²SCAN+rVV10": [0.0, -0.1, -0.3], "optB88-vdW": [-0.6, -1.3, -1.7], "RPBE": [-18.4, -16.0, -14.2], "range": [18.4, 15.9, 13.9], "range_without_RPBE": [0.9, 1.5, 1.7]}}}, "in_rev-vdW-DF2": {"apart": {"Ru(C6H6)(chd)*": "C to 1 Ru (×6)", "H*": "H to 3 Ru"}, "along_the_path": {"before": {"eV_against_the_top_on_the_structures_mesh": -0.49, "parting_C8–H10_Å": 1.15, "bonded": "H to 1 Ru"}, "top": {"eV_against_the_top_on_the_structures_mesh": 0.0, "parting_C8–H10_Å": 1.6, "bonded": "C to 1 Ru; H to 1 Ru"}, "after": {"eV_against_the_top_on_the_structures_mesh": -0.45, "parting_C8–H10_Å": 2.6, "bonded": "C to 1 Ru; H to 3 Ru"}}, "at_the_top": {"bonds_to_the_slab_Å": {"C8–Ru(s)": [2.29], "H10–Ru(s)": [1.7]}, "own_bonds_Å": {"Ru1–C2": 2.14, "Ru1–C4": 2.13, "C2–C4": 1.43, "Ru1–C6": 2.17, "C4–C6": 1.44, "C6–C8": 1.51, "C8–C11": 1.51, "Ru1–C14": 2.17, "C2–C14": 1.44, "C11–C14": 1.51, "Ru1–C16": 2.24, "Ru1–C18": 2.23, "C16–C18": 1.42, "Ru1–C20": 2.24, "C18–C20": 1.42, "Ru1–C22": 2.22, "C20–C22": 1.43, "Ru1–C24": 2.25, "C22–C24": 1.42, "Ru1–C26": 2.22, "C16–C26": 1.42, "C24–C26": 1.42}, "bader_charge_e": -0.01, "bader_charges_e": {"Ru1": 0.64, "C2": -0.11, "C4": -0.11, "C6": -0.11, "C8": -0.13, "C11": 0.04, "C14": -0.11, "C16": -0.08, "C18": -0.08, "C20": -0.09, "C22": -0.08, "C24": -0.07, "C26": -0.07}, "work_function_eV": {"the_layer_alone": 5.28, "with_it": 4.18}, "wavenumbers_cm-1": "875i 25 36 48 60 67 107 130 145 163 239 294 336 347 370 374 388 416 425 457 526 546 568 599 603 618 633 773 778 813 825 843 853 859 879 894 903 914 915 933 965 969 987 992 995 1001 1010 1049 1085 1106 1121 1128 1130 1159 1202 1229 1291 1310 1337 1351 1374 1391 1409 1418 1423 1479 1487 1678 2648 2748 2850 3008 3010 3033 3048 3065 3078 3080 3087 3095 3099", "to_the_nearest_spectators_Å": ["H12–H(l) 2.31", "H9–H(l) 2.48", "H21–H(l) 2.51"], "structure_Å": "Ru1 0.00 0.00 4.43; C2 0.04 2.01 5.16; H3 -0.10 2.23 6.22; C4 1.31 1.66 4.62; H5 2.21 1.63 5.23; C6 1.28 1.27 3.23; H7 2.20 0.85 2.81; C8 0.48 2.14 2.29; H9 1.05 3.08 2.09; H10 0.25 0.90 1.30; C11 -0.90 2.43 2.83; H12 -1.69 1.95 2.20; H13 -1.12 3.52 2.77; C14 -1.05 1.89 4.23; H15 -2.07 1.95 4.64; C16 1.09 -1.93 4.75; H17 2.16 -2.11 4.71; C18 0.31 -2.04 3.57; H19 0.80 -2.28 2.62; C20 -1.08 -1.77 3.59; H21 -1.67 -1.82 2.67; C22 -1.70 -1.38 4.82; H23 -2.76 -1.12 4.83; C24 -0.94 -1.30 6.01; H25 -1.41 -0.98 6.94; C26 0.47 -1.53 5.97; H27 1.07 -1.41 6.87; Ru(s) 0.55 1.95 0.01; H(l) -3.51 1.14 1.02; H(l) 3.24 3.53 1.02; H(l) -0.78 -3.49 1.01"}}, "notes": ["In RPBE the reactant lies above the free molecule at this structure, so barriers and rates from that state mean little there."], "doubts": ["The barrier to getting through the layer from the gas has no estimate here, and may be what limits this step."], "run_times": ["a search for a fragment's layers with the learned potential PET-MAD (138 atoms): 2,236 s on 16 vCPUs (AMD EPYC).", "anneals by molecular dynamics, and relaxations with a learned potential, and not DFT (116 atoms): 110 s on one shared H100.", "relaxations with a learned potential, and not DFT (116 atoms): 1 s on one shared H100.", "rev-vdW-DF2 relaxation of a slab in our DFT code, 5 runs (116 atoms): 65 to 191 s each on 16 vCPUs (AMD EPYC, Intel Xeon).", "rev-vdW-DF2 single point on a slab in our DFT code, with a search for lower electronic states, 4 runs (116 to 143 atoms): 39 to 1,298 s each on 16 vCPUs (AMD EPYC).", "a search for a fragment's poses with the learned potential PET-MAD (127 atoms): 364 s on 16 vCPUs (AMD EPYC).", "a search for a step's saddles with the learned potential PET-MAD, 2 runs (127 to 143 atoms): 2,531 to 3,496 s each on 16 vCPUs (AMD EPYC).", "a search for a fragment's poses among spectators with the learned potential PET-MAD (143 atoms): 292 s on 16 vCPUs (AMD EPYC).", "rev-vdW-DF2 search for a saddle and its ends in our DFT code, with the learned potential PET-MAD choosing the steps (143 atoms): 3,609 s on 16 vCPUs (AMD EPYC).", "r²SCAN+rVV10 single point on a slab in our DFT code, with a search for lower electronic states, 2 runs (116 to 143 atoms): 326 to 599 s each on 16 vCPUs (AMD EPYC).", "optB88-vdW single point on a slab in our DFT code, with a search for lower electronic states, 2 runs (116 to 143 atoms): 128 to 168 s each on 16 vCPUs (AMD EPYC).", "RPBE single point on a slab in our DFT code, with a search for lower electronic states, 2 runs (116 to 143 atoms): 71 to 159 s each on 16 vCPUs (AMD EPYC).", "rev-vdW-DF2 force constants of an adsorbate by finite differences in our DFT code, 5 runs (143 atoms): 1,412 to 2,005 s each on 16 vCPUs (AMD EPYC)."]}